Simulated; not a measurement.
{"film": "amorphous In–Zn oxide (In:Zn = 1:5)", "defect": "one added H", "method": "Plane-wave PAW DFT in VASP 6.6.1, with the potentials In_d, Ga_d_GW, Zn, O and H, at 450 eV, in a periodic amorphous cell of about 72 metal atoms, made self-consistent at the one k-point (¼, ¼, ¼). Each run begins with a rough one in PBEsol, which in a charged cell gives a BRMIX warning, as it starts from neutral atoms. Every run is a single point at a structure that r²SCAN relaxed in our DFT code, in a cell that a learned potential had quenched. A defect's structure is a minimum from a search about one site. It needn't be the lowest there, nor its charge the stable one. The cell has one defect for about 100 O, and a uniform background cancels any charge. Its O are matched to the perfect film's by the least movement, which also names any vacant site, and a distance from the defect is from the nearest of that site and its H. r²SCAN and LAK are meta-GGAs, and HSE06 is a screened hybrid. A quadrupole coupling, as NMR sees it, is C_Q = eQV_zz/h, where V_zz is the largest principal value in size of the electric field gradient at the nucleus, with the atoms at rest and no spin. η is that tensor's asymmetry, from 0 to 1, and near 1 the sign of C_Q means little. Q is 2.85783 for ²H, −25.58 for ¹⁷O, 772 for ¹¹⁵In, 107 for ⁷¹Ga and 122 for ⁶⁷Zn, in mb (Pyykkö, Mol. Phys. 116, 1328, 2018), the last good to 8%. The cores are frozen, so their polarisation is left out. The atoms described are any H, any hydroxyl's O, the nearest metal to any H on metal and, where electrons are trapped, the nearby metal or pair of metals whose spheres gain most s electrons in r²SCAN. Beside an H, those must also match the metals that hold the electrons in our DFT code. If that leaves no O or no metal, the most changed one is added, which is that within 4 Å whose 1s level the defect moves most, up or down. In, Ga and Zn count as bonded to O within 2.65, 2.35 and 2.5 Å, and to H within 2.45, 2.2 and 2.25, and H to O within 1.3.", "film's_making": "The film is modelled by 6 cubic, periodic and stoichiometric cells of 150 atoms, with no surface and no hydrogen of their own. A learned potential cooled each from a melt, at 30 K/ps from 1,900 to 700 K, at no pressure. Most compositions were cooled more slowly, but those like this one then tend to crystallise. 2 more of this film's cells were dropped for beginning to crystallise. r²SCAN relaxed the cells to zero pressure, though a cube keeps a shear stress of about 1 GPa, and aged them: it put a vacancy (neutral, and +2) or a proton at each O, or a hydride beside each metal atom, relaxed, undid that and relaxed again, and kept any form that was over 0.04 eV lower with no O–O or metal–metal bond. A wider search can still find lower ones. A sputtered or ALD film isn't made so, and its structure may differ.", "known_errors": "Against PySCF's r²SCAN with all electrons in 11 small molecules, the gradients at In, Ga and Zn were on average 10 to 12% too small with the usual potentials, and 2 to 4% with semicore ones, which free the next s and p shells. With either they were about 4% too small at O, and 3% too large at H. In four cells of amorphous InGaZnO₄, semicore potentials raised In's by 10%, Ga's by 9% and Zn's by 4%. No value here is corrected for that. In five defects' cells with the usual potentials, a cutoff of 600 eV or four k-points moved an element's in r²SCAN by under 1% on average. No larger cell was tried, and no second code has repeated a film.", "lab_check": "Against seven measured couplings of Zn, Ga and O in crystalline oxides and hydroxides, r²SCAN's median miss was 20%, which misses our bar of 15%, LAK's 20% and HSE06's 18%. r²SCAN's were 20 to 26% too small at three Ga, 43% at the one Zn, and up to 17% too large at three O. With semicore potentials, which we tried afterwards, its median miss was 18%. We found none at In or H, or in a film.", "series": "Quadrupole couplings: added H atoms in amorphous In–Zn oxide (In:Zn = 1:5)", "cell": {"name": "cell 1, site 131, from a later search", "atoms_with_no_defect": "In12 Zn60 O78", "side_Å": 12.31, "film's_density_g/cm³": 5.92}, "charge": "+1", "hydrogen_is": "a hydroxyl", "atoms_within_4_Å_of_the_defect_or_described_below,_by_their_numbers_in_this_cell,_xyz_in_Å": "H 150: 0.00 0.00 0.00; O 130: 0.96 0.06 0.22; O 94: -1.55 -0.47 -0.88; Zn 15: 1.76 -1.24 -0.97; O 135: -1.47 0.71 1.98; Zn 37: 1.45 0.02 2.13; Zn 49: -0.97 2.29 0.83; Zn 28: -1.18 -1.32 2.18; Zn 63: -1.72 0.99 -2.12; O 125: -1.23 2.60 -1.07; In 3: -1.47 -2.56 -1.20; O 104: 0.71 -1.80 2.56; Zn 64: -3.17 -0.71 0.15; O 139: 0.58 -2.78 -1.74; O 126: -2.22 -2.42 0.93; O 93: 0.71 3.25 1.12; O 128: 2.76 -0.23 -2.29; O 144: 2.81 -2.60 0.00; O 136: 0.96 1.34 3.54", "about_this_form": ["A wider search in r²SCAN has since found a lower form at this site and charge.", "The film doesn't go back once this defect is undone, so its changes include a lasting rearrangement."], "nuclei": [{"nucleus": "²H of atom 150", "is": "a hydroxyl's H", "neighbours_(and_how_many_O_each_metal_has)": "nearest O at 0.982 and 1.84 Å; its O has Zn at 1.93 Å (4 O), Zn at 1.97 Å (4 O)", "C_Q_MHz": {"r²SCAN": 0.24, "LAK": 0.239, "HSE06": 0.24}, "η": {"r²SCAN": 0.05, "LAK": 0.05, "HSE06": 0.05}}, {"nucleus": "¹⁷O of atom 130", "is": "a hydroxyl's O", "neighbours_(and_how_many_O_each_metal_has)": "Zn at 1.93 Å (4 O), Zn at 1.97 Å (4 O); H at 0.982 Å", "from_the_defect_Å": 0.98, "in_the_perfect_film": "Zn at 1.98 Å (4 O), Zn at 1.99 Å (4 O), Zn at 2.00 Å (4 O), Zn at 2.06 Å (4 O)", "moved_from_there_Å": 0.54, "in_the_perfect_film_in_r²SCAN": {"C_Q_MHz": -2.36, "η": 0.34}, "C_Q_MHz": {"r²SCAN": 5.73, "LAK": -5.59, "HSE06": 5.86}, "η": {"r²SCAN": 0.89, "LAK": 1.0, "HSE06": 0.88}}, {"nucleus": "⁶⁷Zn of atom 15", "is": "the most changed metal within 4 Å", "neighbours": "O at 1.93, 1.94, 1.97 and 2.09 Å; nearest metal Zn at 2.97 Å", "from_the_defect_Å": 2.36, "in_the_perfect_film": "O at 1.98, 2.00, 2.04 and 2.04 Å; nearest metal Zn at 2.60 Å", "moved_from_there_Å": 0.24, "in_the_perfect_film_in_r²SCAN": {"C_Q_MHz": -18.4, "η": 0.54}, "C_Q_MHz": {"r²SCAN": 20.0, "LAK": 20.3, "HSE06": 20.4}, "η": {"r²SCAN": 0.21, "LAK": 0.22, "HSE06": 0.22}}], "other_atoms_within_4_Å": {"columns": "the atom (and its neighbours), its distance from the defect in Å, C_Q in MHz in the perfect film in r²SCAN, the same here in r²SCAN, LAK and HSE06, and η here in r²SCAN", "rows": ["O 94 (InZn2) 1.84 3.50 3.25 3.13 -3.41 0.99", "O 135 (InZn3) 2.57 1.35 2.22 2.15 2.29 0.55", "Zn 37 (4 O) 2.57 6.0 -8.6 -8.7 -8.8 0.87", "Zn 49 (4 O) 2.62 -15.5 23.0 23.6 23.5 0.38", "Zn 28 (4 O) 2.81 20.5 21.1 21.6 21.5 0.60", "Zn 63 (4 O) 2.90 30.2 34.9 35.7 35.5 0.43", "O 125 (Zn4) 3.07 -2.06 -1.60 -1.51 -1.67 0.62", "In 3 (5 O) 3.19 -154 -165 -163 -178 0.14", "O 104 (InZn3) 3.21 -1.60 -2.15 -2.02 -2.19 0.47", "Zn 64 (4 O) 3.26 25.3 24.0 24.5 24.5 0.80", "O 139 (In2Zn2) 3.33 -1.53 -1.90 -1.88 -2.03 0.47", "O 126 (InZn3) 3.41 -1.73 1.92 1.72 2.04 0.73", "O 93 (Zn4, was Zn5) 3.51 -1.85 -1.94 -1.81 -1.96 0.82", "O 128 (Zn4) 3.59 2.79 -2.04 -1.93 -2.11 0.65", "O 144 (Zn5) 3.83 1.35 1.31 1.26 1.34 0.17", "O 136 (InZn3) 3.91 -2.33 -2.15 -2.11 -2.14 0.05"]}, "run_times": ["r²SCAN ground state, with core levels and field gradients, in VASP, 2 runs (150 to 151 atoms): 390 to 479 s each on 16 vCPUs (AMD EPYC).", "LAK ground state, with core levels and field gradients, in VASP (151 atoms): 443 s on 16 vCPUs (AMD EPYC).", "HSE06 ground state, with core levels and field gradients, in VASP (151 atoms): 2,283 s on 16 vCPUs (Intel Xeon)."]}